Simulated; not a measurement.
{"formula": "CuInS2", "space_group": "P-4m2", "property": "point defect", "of": {"defect": "interstitial H"}, "method": {"name": "r²SCAN supercell at one k-point, searched from several starting structures in PBEsol, corrected for its size, and set against HSE06's band edges, with the energies of the states that are stable or nearly so from a larger supercell of 96 atoms", "program": "VASP 6.6.1, with our DFT code for the band edges and the permittivity, and pydefect 0.10.1 for the correction", "known_error": "Hydrogen's levels were 0.07 eV from measured ones on average in eight semiconductors; formation energies were 0.5 eV off for Schottky and Frenkel pairs, nearly all in halides, and a like calculation of neutral oxygen vacancies was 0.8 eV off; those tests had no larger supercell."}, "notes": ["Charges from +1 to −1 were calculated, in a supercell of 48 atoms whose images lie 10.4 Å apart. There, at one mean-value k-point, away from Γ, VASP relaxed 15 defect structures with PBEsol, and then, with r²SCAN, the best at each charge that the defect held. A relaxation stops, often at its first step in the second functional, once it is predicted to gain under 4 meV more in the first or 8 meV in the second, and that gain is counted. One that runs out of steps may have up to 50 meV left. The size correction (after Kumagai and Oba) uses a static permittivity of 11.7 to 12.3 by axis. Across a direct gap of only 0.32 eV that permittivity may be too large, and so the correction too small.", "H₂ is taken as no richer than at 1000 K and 1 bar, and all else is at 0 K. Steam and hydrogen's other gaseous compounds are counted only as solids at 0 K, so in a crystal that hydrogen reduces easily the true formation energy is higher.", "The remaining notes are on the crystal's structure and ground state.", "r²SCAN puts Cu's and Ag's filled d levels too high, so such a compound's gap is typically 0.6 to 1.1 eV too narrow, and can close."], "caution": "Some of these results are doubtful; see the notes after them.", "structure": {"cell": {"a": 3.932, "c": 5.49}, "sites": [["Cu", "1a", 0, 0, 0], ["In", "1c", 0.5, 0.5, 0.5], ["S", "2g", 0, 0.5, 0.2222]], "relaxed_in": "r²SCAN", "starting_structure": "a calculated one from the Open Quantum Materials Database"}, "values": {"host_band_gap_eV": 1.12, "stable_charges": [1, 0, -1], "transition_levels": [{"charges": "+1/0", "above_valence_band_eV": 1.11, "below_conduction_band_eV": 0.01, "kind": "shallow donor"}, {"charges": "0/-1", "above_valence_band_eV": 1.12, "below_conduction_band_eV": 0.0}], "formation_energy_with_fermi_level_at_valence_band_top_eV": {"+1": 0.85, "0": 1.96, "-1": 3.09}, "formation_energy_with_fermi_level_in_mid_gap_eV": 1.41, "growth_for_these_energies": {"favours_the_defect": "most", "chemical_potentials_from_elements_at_0_K_eV": {"H": -0.71}, "in_equilibrium_with": ["H₂ gas at 1000 K and 1 bar"]}}, "ground_state": {"method": "r²SCAN", "program": "our DFT code", "energy_above_hull_meV_per_atom": 0, "magnetic_order": "none"}, "notes_on_the_results": {"notes": ["Aligned by the mean electrostatic potential, HSE06's valence-band top lies 0.68 eV below r²SCAN's, and its conduction-band bottom 0.10 eV above r²SCAN's, whose gap is 0.34 eV with the supercell's settings. Unless it is said below, a deep level stays put while those edges move, so its depth changes by that edge's shift.", "With r²SCAN, VASP also relaxed the states that are stable or nearly so in a larger supercell, of 96 atoms whose images lie 13.5 Å apart, and corrected them likewise. That changed their energies by +0.01 eV at +1 and +0.04 eV at −1. The results include those changes, while the structures and any other state's energy are the first cell's. Counting from the valence-band top, the first cell alone gave (+1/−1) at 1.11 eV.", "The level (+1/0) is shallow: no deeper state of its electron was found by a search that began in PBEsol, and a hydrogen-like model with a calculated band mass of 0.12 free-electron masses binds it by roughly 0.011 eV.", "At a charge of +1, it has 1 S at 1.39 Å. At a charge of −1, it has 2 In at 1.91 Å.", "The level (0/−1) lies so near the conduction-band bottom that the charge −1 may not be stable. Only its likeliest places were calculated, so a lower one may have been missed. Only the nearest neighbours are listed, so longer bonds may be left out.", "Another form of this crystal is 1 meV per atom lower, so this one may be unstable to a distortion that this supercell can't hold."]}, "run_times": {"this_property": ["Our DFT code, r²SCAN single point (4 atoms, 96 k-points): 11 s on 4 vCPUs (AMD EPYC 7R43).", "Our DFT code, HSE06 single point with band energies (4 atoms, 245 k-points, bands at 4 k-points): 37 s on 16 vCPUs (AMD EPYC).", "Our DFT code, r²SCAN single point with band energies (4 atoms, 216 k-points, bands at 4 k-points): 7 s on 4 vCPUs (AMD EPYC).", "Our DFT code, r²SCAN DFPT Γ-point phonons, permittivity and Born charges with their ground state (4 atoms, 490 k-points, 5,415-point k-mesh for the density and further k-points of its own for the field's response): 2.0 min on 4 vCPUs (Intel Xeon Platinum 8488C).", "pydefect, finite-size charge corrections, 17 runs: 2 to 3 s each on 4 vCPUs (Intel Xeon), summing to 38 s.", "Its runs, timed or not, include those on the perfect crystal, and any on an element, but not those behind its hull of competing phases."]}}